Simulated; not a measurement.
{"formula": "YAuPb", "space_group": "F-43m", "property": "relaxed structure and formation energy", "method": {"name": "r²SCAN", "program": "our DFT code", "known_error": "On alloys and other crystals with few anions or none in our tests, it missed measured formation enthalpies by 0.05 eV per atom and volumes by 1.5% on average. Its competing phases and elements may have used one too. Put on one zero, their energies agreed within 0.13 meV per atom in nine of ten, but about one magnetic run in fifty ended in another state."}, "notes": ["A learned potential took the relaxation's first steps, and DFT finished it. No distortion of lower symmetry was looked for, except any that an order of spins or orbitals brings, so the crystal may be unstable against one.", "The hull is built from a list of measured and predicted phases of these elements, in the same method. Most of those were relaxed by a learned potential and then loosely by DFT, which in a few left the potential's cell as it was.", "In our tests the cohesive energies of 22 transition metals missed by 0.4 eV per atom on average, and a compound carries its elements' errors in proportion.", "Without spin–orbit coupling, which lowers free atoms of Tl, Pb, Bi and Po, the cohesive energy is too high.", "The formation energy is relative to hcp Y (ferromagnetic in r²SCAN, unlike the real metal; the moments lower it by about 40 meV per atom), fcc Au and fcc Pb."], "caution": "Some of these results are doubtful; see the notes after them.", "values": {"formation_energy_eV_per_atom": -0.823, "energy_above_hull_meV_per_atom": 0, "cohesive_energy_eV_per_atom": 4.28, "band_gap_eV": 0.0, "states_at_fermi_level_per_eV_per_atom": 0.03, "unenhanced_sommerfeld_coefficient_mJ_per_K2_per_mol_of_atoms": 0.08, "density_g_per_cm3": 10.43, "volume_Å3_per_atom": 26.16, "magnetic_order": "none", "formation_energy_with_spin_orbit_eV_per_atom": -0.843, "band_gap_with_spin_orbit_eV": 0.0, "states_at_fermi_level_with_spin_orbit_per_eV_per_atom": 0.06, "dimensions_of_bonding": 3, "is_polar": false, "nearest_neighbours_Å": {"Au–Pb": 2.94, "Y–Au": 2.94}, "neighbours": {"Y": "4 Au at 2.94 Å and 6 Pb at 3.40 Å", "Au": "4 Y at 2.94 Å and 4 Pb at 2.94 Å", "Pb": "4 Au at 2.94 Å and 6 Y at 3.40 Å"}, "lowest_mixture_of_other_formulas": [{"formula": "Y2Au2Pb", "space_group": "P4/mbm", "share_of_atoms": 0.833, "formation_energy_eV_per_atom": -0.871, "structure_is_from": "OQMD"}, {"formula": "Pb", "share_of_atoms": 0.167}], "energy_above_that_mixture_meV_per_atom": -97}, "measured": ["Measured at an unlisted temperature: a = 6.729 Å (Marazza et al., Journal of the Less Common Metals, 1988; COD 1510271). The relaxed volume is 3.0% larger.", "Measured: volume 25.39 Å³/atom (diffraction)."], "structure": {"cell": {"a": 6.796}, "sites": [["Y", "4a", 0, 0, 0], ["Au", "4c", 0.25, 0.25, 0.25], ["Pb", "4b", 0.5, 0.5, 0.5]], "relaxed_in": "r²SCAN", "before_relaxation": {"source": "a measured one from the Crystallography Open Database", "space_group": "F-43m", "cell": {"a": 6.729}, "sites": [["Y", "4a", 0, 0, 0], ["Au", "4c", 0.25, 0.25, 0.25], ["Pb", "4b", 0.5, 0.5, 0.5]]}}, "notes_on_the_results": {"notes": ["The values with spin–orbit coupling rest on a further run, with no atom moved. All the others leave it out. In our tests on six compounds, our DFT code and VASP differed by 0.01 eV per atom on average in the coupling's effect on the formation energy. The states vary steeply with energy near the Fermi level, so their average can be far from the density at that level itself.", "The states at the Fermi level are averaged over about 0.1 eV. Its bands overlap so little that this average may be what gives it most of them, so they and the Sommerfeld coefficient are only rough.", "Learned potentials relaxed some other structures of this formula and put them higher, and DFT didn't calculate them. The nearest are in space groups P6_3mc and P6_3/mmc, and are estimated to lie about 100 and 205 meV per atom higher.", "The relaxed crystal is itself among the listed phases, one from the Materials Project, and the Materials Project or the COD lists a sample in its space group.", "No lower state came from starting with parallel spins.", "Any gap is under 0.05 eV, as the valence and conduction bands touch or nearly do. They are at most 0.01 eV apart.", "With spin–orbit coupling it has no gap, as the valence and conduction bands overlap by at least 0.10 eV. Without it there is none, as they touch.", "Its bands, in r²SCAN, touch or overlap only slightly, and that functional can close a real gap."]}, "run_times": {"relaxation_and_ground_state": ["Our DFT code, r²SCAN single point, 4 runs (3 atoms): from 4 s (5×5×5 k-mesh, spin-polarised) to 6 s (432 k-points, spin-polarised, light settings) on 4 vCPUs (AMD EPYC), summing to 21 s.", "Our DFT code, r²SCAN relaxation, 2 runs (3 atoms): 7 s (8×8×8 k-mesh, 4 steps) and 14 s (14×14×14 k-mesh, 2 steps) on 4 vCPUs (AMD EPYC).", "Our DFT code, r²SCAN single point with band energies, 3 runs (3 atoms, 8×8×8 k-mesh): from 5 s (bands at 2 k-points) to 10 s (bands at 298 k-points) on 4 vCPUs (AMD EPYC), summing to 25 s.", "Our DFT code, r²SCAN single point with density of states (3 atoms, 12×12×12 k-mesh): 9 s on 4 vCPUs (AMD EPYC).", "Our DFT code, r²SCAN+SOC single point with density of states (3 atoms, 12×12×12 k-mesh): 10 s on 16 vCPUs (AMD EPYC).", "Our DFT code, r²SCAN+SOC single point with band energies (3 atoms, 12×12×12 k-mesh, bands at 8 k-points): 19 s on 4 vCPUs (AMD EPYC).", "Together these used 9.0 vCPU-minutes."]}}